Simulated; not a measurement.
{"formula": "Mg2HgTe3", "space_group": "Cc", "property": "point defect", "of": {"defect": "Ni on Mg's site", "site": ["Mg", "4a", 0, 0.0827, 0]}, "method": {"name": "HSE06 supercell at one k-point, with the atoms held where r²SCAN+rVV10 left them after a search in PBEsol, and corrected for its size", "program": "VASP 6.6.1, with our DFT code for the band gap and the permittivities, and pydefect 0.10.1 for the correction", "known_error": "Twelve levels of V to Ni in five semiconductors, none an oxide or halide, lay 0.2 eV too near the valence band on average and up to 0.75."}, "notes": ["Charges from +2 to −2 were calculated, in a supercell of 48 atoms whose images lie 12.1 Å apart. There, at one mean-value k-point, away from Γ, VASP relaxed 25 defect structures with PBEsol, and then, with r²SCAN+rVV10, the best at each charge that the defect held. A relaxation stops, often at its first step in the second functional, once it is predicted to gain under 4 meV more in the first or 8 meV in the second, and that gain is counted. One that runs out of steps may have up to 50 meV left. The size correction (after Kumagai and Oba) uses a static permittivity of 10.3 to 11.1 by axis. Of two sites it is on the one that is lowest at a charge of 0, by 0.01 eV in PBEsol. Its other charges were started only there, and on another site its levels may differ.", "Where Ni has a partly filled d or f shell, its levels are less sure, since its structures and spins come from semilocal functionals, and a hybrid too can misplace such a shell.", "An electron that might trap itself beside it wasn't sought. Only the nearest neighbours are listed, so longer bonds may be left out.", "The remaining notes are on the crystal's structure and ground state.", "The gap in r²SCAN+rVV10 is typically 20 to 30% too narrow, by our tests.", "With spin–orbit coupling a gap in r²SCAN+rVV10 is usually too narrow, so it needn't be nearer the real one than the gap without."], "values": {"host_band_gap_eV": 2.08, "stable_charges": [0, -1], "transition_levels": [{"charges": "0/-1", "above_valence_band_eV": 1.32, "below_conduction_band_eV": 0.75}]}, "structure": {"cell": {"a": 7.917, "b": 13.709, "c": 7.936, "beta": 109.59}, "sites": [["Mg", "4a", 0, 0.0827, 0], ["Mg", "4a", 0.0044, 0.2496, 0.5006], ["Hg", "4a", 0.0025, 0.4159, 0.9991], ["Te", "4a", 0.3739, 0.0854, 0.1207], ["Te", "4a", 0.3771, 0.253, 0.6286], ["Te", "4a", 0.3832, 0.4161, 0.128]], "relaxed_in": "r²SCAN+rVV10", "starting_structure": "a calculated one from the Alexandria database"}, "ground_state": {"method": "r²SCAN+rVV10", "program": "our DFT code", "energy_above_hull_meV_per_atom": 12, "magnetic_order": "none"}, "notes_on_the_results": {"notes": ["VASP then ran HSE06 on five of the defect's structures and on the perfect cell, with the atoms held. Those are the states that were stable in r²SCAN or might become so, with any other spin that lay lowest in PBEsol but that neither of the two could hold, and the hybrid hasn't tested any other charge. The valence-band top is the perfect cell's highest level, moved by r²SCAN's step from its k-point to the true top, and the gap of 2.1 eV is HSE06's by our DFT code. These values leave out spin–orbit coupling, which narrows the ground state's gap by 0.24 eV.", "As the Fermi level rises through the gap, the defect's charge goes from 0 to −1. (0/−1) lies 1.32 eV above the valence-band top and 0.75 eV below the conduction-band bottom. No positive state was found to be stable in the gap (though the crossing (+1/0) lies only 0.07 eV inside the valence band).", "Counting from the valence-band top, the study from r²SCAN+rVV10's energies, in the same gap, has (+1/0) at 0.25 eV; (0/−1) at 1.38 eV.", "At a charge of 0, with two unpaired electrons and 85% of the atoms' spin on one Ni, it has 4 Te at 2.57 to 2.60 Å, where Mg had 4 Te at 2.78 Å. At a charge of −1, with one unpaired electron and 96% of the atoms' spin on one Ni, it has 4 Te at 2.54 to 2.58 Å, where Mg had 4 Te at 2.78 Å.", "In HSE06 some of the charge is in a band at a charge of +2, so that state is left out."]}, "run_times": {"this_property": ["Our DFT code, r²SCAN single point, 2 runs (12 atoms): 13 s (3×3×3 k-mesh) and 30 s (96 k-points) on 4 vCPUs (AMD EPYC).", "Our DFT code, r²SCAN single point with band energies (12 atoms, 3×3×3 k-mesh, bands at 80 k-points): 18 s on 16 vCPUs (AMD EPYC).", "Our DFT code, r²SCAN single point with band energies, 4 runs (12 atoms): from 15 s (3×3×3 k-mesh, bands at 8 k-points) to 34 s (60 k-points, bands at 4 k-points) on 4 vCPUs (AMD EPYC), summing to 85 s.", "Our DFT code, HSE06 single point with band energies (12 atoms, 3×3×3 k-mesh, bands at 3 k-points): 2.5 min on 16 vCPUs (AMD EPYC).", "Our DFT code, r²SCAN DFPT Γ-point phonons, permittivity and Born charges with their ground state (12 atoms, 36 k-points, 6×6×6 k-mesh for the density and further k-points of its own for the field's response): 3.6 min on 16 vCPUs (AMD EPYC).", "pydefect, finite-size charge corrections, 28 runs: 2 to 3 s each on 4 vCPUs (AMD EPYC), summing to 70 s.", "Its runs, timed or not, include those on the perfect crystal, and the semilocal search for the defect's structures."]}}